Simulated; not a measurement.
{"material": "amorphous SiO₂/largely crystalline HfO₂ with an oxide layer of 75% Sm and 25% Rb", "family": "dipole layers between amorphous silica and largely crystalline hafnia", "design": {"dopant": "Rb", "codopant": "Sm", "share": 75}, "added_cations_1e14_per_cm2": {"Rb": 1.81, "Sm": 5.44}, "method": "Learned potentials made this structure. NEP89 quenched the two films, and PET-MAD relaxed them, and then, with every mass set to 25 u, melted the middle of the stack at 5000 K, held it at 3200 K for 4.5 ps, cooled it to 1400 K in 9 ps and then to 100 K, and relaxed it. r²SCAN in our DFT code at 500 eV (PAW, Γ point, dipole correction) then relaxed it for up to 12 steps, towards 0.12 eV/Å. Atoms tagged 0 stayed where the potentials put them, and those tagged 2 moved as one body. The undoped stacks' and crystalline oxides' values were calculated beforehand in our DFT code, with the same PAW files. A threshold shift is the vacuum step of a blank, which is the same stack with a layer of HfO₂, less this stack's. The learned potential is poor for open 4f shells, so it melted Y in place of Sm, and only the DFT relaxation tells the two apart. There Sm is trivalent, with its 4f electrons held in the core, so their levels are left out of the gap.", "check_against_measurements": "This method missed its check: for six elements, differences between mean shifts were 0.32 V off, where 0.25 was allowed and predicting no change gives 0.44. That supports a large change's direction, and not its size. The other quantities are unchecked. No measured shift was compared for Rb. No measured shift was compared for Sm.", "limits": "There is no silicon channel, gate metal or fixed charge, and the layer was put at the interface by hand. The potentials have no explicit long-range electrostatics. PET-MAD's energies favour large dipoles more than r²SCAN's do, so it probably exaggerates differences between layers. The slab's free faces can set its gap. The melt's height is fixed by an assumed volume for each oxide, which the added thickness mostly repeats.", "note": "This is one small glass. Its step scatters from glass to glass by 0.6 to 1.2 V, depending on the layer, so only the mean of many is a prediction. A state's shares are as our DFT code divides it among the atoms, and another division would give other shares.", "caution": "Some of these results are doubtful; see the notes after them.", "zero_of_the_shifts": "The blank only adds HfO₂ to HfO₂, which should shift nothing, yet its vacuum step lies 0.26 ± 0.05 V from that of the stack with no layer, for an unknown cause. So the zero of these shifts is unsure by about that much, and those from the blank were mostly more negative than the measured ones.", "threshold_shift_of_all_cells_V": {"mean": -0.799, "standard_error": 0.088, "cells": 126, "mean_from_the_stack_with_no_layer": -0.53}, "r2SCAN": {"vacuum_step_hafnia_less_silica_eV": -0.493, "slab_gap_eV": 4.466, "highest_filled_state_shares": {"O": 0.95, "Si": 0.0, "Hf": 0.04, "Sm": 0.0, "Rb": 0.0}, "lowest_empty_state_shares": {"O": 0.62, "Si": 0.1, "Hf": 0.17, "Sm": 0.07, "Rb": 0.03}, "threshold_shift_V": -1.129, "largest_force_left_eV_per_angstrom": 0.04, "dopants": {"Rb": {"effective_coordination_number": 6.74, "oxygen_bond_angstrom": 3.081, "share_of_its_oxygens_on_Si": 0.85, "share_of_its_oxygens_on_Hf": 0.31}, "Sm": {"effective_coordination_number": 5.4, "oxygen_bond_angstrom": 2.3, "share_of_its_oxygens_on_Si": 0.34, "share_of_its_oxygens_on_Hf": 0.72}}, "Si_O_Si_bridges": 41, "oxygens_on_one_Si": 14, "O_O_bonds": 0}, "structure_from_the_learned_potentials": {"cell_angstrom": [10.5, 10.5, 29.0], "elements": "O Si O Si O O O Si Si Si Si O O O O O O O Si O O O O O O O O Si Si O O O Si Si Si Si O O O O O Si O Si Si O O Si O O O Si Si Si O O Si O O O O O O O O O O Si Si O O Si O O O O Hf O Hf O Hf O O O O O O O Hf O O O O Hf O Hf Hf Hf Hf Hf O O O O O O O O Hf Hf O O O O O O O O Hf Hf O O Hf O Hf O O Hf O Hf O Hf O O Hf O Hf O Hf Hf O Hf O O Sm O O Sm O O Sm O Sm O Rb O O Sm Sm O Rb O", "tags": "111000110111011110001100110111010010110011110001111000000001000001000001122112111111121221121221221122221211112111222112122222222112112122121122111111111111111111", "positions_angstrom": [[6.854, 4.456, 12.755], [7.446, 1.122, 14.222], [6.829, 2.575, 9.942], [8.991, 2.382, 6.208], [5.299, 9.043, 7.107], [9.316, 6.219, 5.122], [3.52, 1.163, 13.115], [9.058, 3.493, 15.602], [4.609, 7.704, 7.69], [0.717, 5.577, 10.26], [7.039, 1.424, 11.152], [3.025, 1.635, 10.541], [9.418, 9.768, 7.469], [9.347, 4.659, 14.58], [9.764, 5.566, 9.428], [5.151, 6.004, 11.556], [4.406, 5.058, 9.32], [3.86, 3.095, 7.995], [1.38, 1.75, 6.567], [6.755, 5.609, 5.114], [5.5, 0.883, 11.374], [4.929, 7.544, 9.316], [10.026, 8.776, 5.121], [5.055, 3.831, 5.855], [8.653, 2.031, 14.886], [8.197, 0.708, 10.168], [8.08, 2.36, 7.562], [5.442, 6.085, 9.954], [9.615, 8.023, 16.662], [0.184, 5.244, 11.744], [10.437, 7.407, 7.319], [7.708, 1.395, 12.616], [5.292, 5.45, 5.788], [2.692, 6.386, 6.139], [2.571, 0.707, 9.28], [8.342, 5.941, 8.747], [7.011, 5.662, 9.682], [7.883, 7.54, 13.459], [0.071, 2.704, 6.48], [8.96, 0.892, 5.503], [1.843, 4.535, 9.589], [4.142, 1.767, 11.768], [7.796, 7.671, 19.269], [1.001, 8.622, 10.54], [9.948, 10.167, 5.971], [8.339, 5.241, 7.307], [8.464, 3.611, 5.289], [7.54, 1.526, 8.855], [1.908, 9.829, 9.876], [10.488, 2.839, 16.148], [4.43, 4.966, 13.935], [4.161, 2.634, 6.473], [5.199, 0.071, 7.622], [8.218, 5.172, 5.688], [0.951, 0.298, 5.968], [2.693, 2.35, 5.801], [10.4, 7.28, 5.688], [2.547, 5.174, 7.232], [3.906, 0.121, 8.6], [10.09, 8.774, 9.777], [8.208, 7.57, 8.588], [5.4, 6.366, 7.155], [3.919, 6.022, 5.104], [6.625, 0.3, 8.329], [1.715, 1.569, 8.13], [4.548, 3.345, 11.882], [4.995, 1.237, 6.496], [9.597, 8.398, 8.319], [3.162, 4.442, 8.56], [3.12, 7.67, 7.033], [1.366, 6.71, 5.287], [5.275, 4.657, 12.582], [7.899, 4.783, 18.993], [1.961, 9.754, 23.891], [1.962, 6.257, 23.896], [3.622, 2.944, 15.873], [4.347, 4.498, 19.763], [1.959, 2.754, 23.892], [6.68, 8.032, 14.996], [0.137, 6.272, 20.211], [4.391, 1.133, 19.74], [5.894, 6.349, 15.859], [3.209, 2.78, 19.252], [5.444, 6.247, 20.152], [2.707, 5.299, 16.873], [4.366, 4.507, 21.882], [7.975, 10.126, 14.661], [9.616, 4.512, 21.881], [3.112, 8.005, 23.467], [5.511, 9.763, 20.256], [0.465, 9.738, 20.08], [9.619, 8.004, 21.882], [8.472, 9.93, 19.976], [3.108, 1.005, 23.464], [6.887, 1.007, 22.078], [1.506, 6.138, 18.303], [0.526, 9.755, 22.362], [5.777, 6.256, 22.366], [1.694, 9.95, 18.252], [4.085, 8.041, 19.666], [9.612, 1.011, 21.879], [1.641, 4.507, 22.077], [9.652, 9.759, 23.83], [9.65, 2.759, 23.832], [8.349, 2.582, 19.85], [9.654, 6.256, 23.838], [5.682, 1.184, 18.226], [7.94, 8.107, 16.662], [9.556, 8.124, 19.808], [9.652, 4.333, 19.797], [6.891, 4.508, 22.076], [0.529, 4.387, 18.317], [0.303, 2.695, 20.333], [5.269, 8.121, 18.152], [4.362, 1.006, 21.882], [7.213, 6.256, 23.895], [4.403, 9.757, 23.84], [6.06, 1.604, 14.782], [7.052, 2.833, 18.35], [8.358, 1.007, 23.464], [2.744, 0.549, 16.992], [4.403, 6.254, 23.835], [8.362, 8.006, 23.466], [1.646, 8.006, 22.076], [3.108, 4.504, 23.466], [7.21, 2.758, 23.893], [6.893, 8.005, 22.078], [5.773, 2.758, 22.366], [7.212, 9.755, 23.892], [9.619, 1.04, 19.694], [3.125, 10.037, 19.641], [5.774, 9.755, 22.367], [2.316, 8.039, 18.265], [8.282, 1.068, 17.789], [0.523, 2.757, 22.363], [10.185, 7.706, 15.225], [8.36, 4.507, 23.465], [1.637, 1.006, 22.075], [9.822, 0.844, 16.305], [0.525, 6.257, 22.366], [5.629, 2.858, 20.233], [4.397, 4.776, 15.95], [4.368, 8.012, 21.885], [4.4, 2.756, 23.834], [4.165, 0.757, 15.19], [0.289, 0.116, 14.812], [0.462, 1.173, 18.09], [1.955, 2.818, 17.387], [0.84, 8.804, 12.108], [2.962, 6.009, 19.68], [8.66, 5.564, 12.82], [7.885, 3.684, 16.68], [6.69, 6.317, 18.04], [1.464, 7.073, 10.172], [4.018, 8.735, 12.1], [5.334, 4.386, 17.906], [10.129, 7.069, 17.882], [9.842, 9.113, 13.652], [6.898, 9.699, 18.529], [10.148, 9.449, 17.304], [1.504, 3.334, 13.416], [5.184, 9.229, 14.766]]}, "structure_after_r2SCAN": {"cell_angstrom": [10.5, 10.5, 29.0], "elements": "O Si O Si O O O Si Si Si Si O O O O O O O Si O O O O O O O O Si Si O O O Si Si Si Si O O O O O Si O Si Si O O Si O O O Si Si Si O O Si O O O O O O O O O O Si Si O O Si O O O O Hf O Hf O Hf O O O O O O O Hf O O O O Hf O Hf Hf Hf Hf Hf O O O O O O O O Hf Hf O O O O O O O O Hf Hf O O Hf O Hf O O Hf O Hf O Hf O O Hf O Hf O Hf Hf O Hf O O Sm O O Sm O O Sm O Sm O Rb O O Sm Sm O Rb O", "tags": "111000110111011110001100110111010010110011110001111000000001000001000001122112111111121221121221221122221211112111222112122222222112112122121122111111111111111111", "positions_angstrom": [[7.023, 4.517, 12.632], [7.83, 1.413, 14.202], [6.937, 2.614, 9.938], [8.991, 2.382, 6.208], [5.299, 9.043, 7.107], [9.316, 6.219, 5.122], [3.643, 1.317, 13.09], [9.455, 3.816, 15.492], [4.609, 7.704, 7.69], [0.786, 5.6, 10.166], [7.188, 1.486, 11.16], [3.134, 1.661, 10.516], [9.418, 9.768, 7.469], [9.699, 4.978, 14.448], [9.752, 5.57, 9.462], [5.244, 6.084, 11.512], [4.383, 5.093, 9.321], [3.86, 3.095, 7.995], [1.38, 1.75, 6.567], [6.755, 5.609, 5.114], [5.649, 0.986, 11.425], [4.934, 7.57, 9.3], [10.026, 8.776, 5.121], [5.055, 3.831, 5.855], [9.061, 2.364, 14.743], [8.259, 0.707, 10.126], [8.08, 2.36, 7.562], [5.451, 6.114, 9.912], [10.136, 8.324, 16.529], [0.4, 5.368, 11.692], [10.437, 7.407, 7.319], [7.986, 1.485, 12.557], [5.292, 5.45, 5.788], [2.692, 6.386, 6.139], [2.601, 0.751, 9.272], [8.342, 5.941, 8.747], [6.996, 5.653, 9.624], [8.236, 7.876, 13.316], [0.071, 2.704, 6.48], [8.96, 0.892, 5.503], [1.835, 4.474, 9.544], [4.261, 1.865, 11.732], [8.412, 7.99, 19.155], [1.127, 8.583, 10.399], [9.948, 10.167, 5.971], [8.339, 5.241, 7.307], [8.464, 3.611, 5.289], [7.554, 1.52, 8.848], [1.886, 9.878, 9.762], [10.872, 3.18, 16.058], [4.662, 5.148, 13.857], [4.161, 2.634, 6.473], [5.199, 0.071, 7.622], [8.218, 5.172, 5.688], [0.951, 0.298, 5.968], [2.693, 2.35, 5.801], [10.4, 7.28, 5.688], [2.547, 5.174, 7.232], [3.906, 0.121, 8.6], [10.129, 8.72, 9.786], [8.208, 7.57, 8.588], [5.4, 6.366, 7.155], [3.919, 6.022, 5.104], [6.625, 0.3, 8.329], [1.715, 1.569, 8.13], [4.653, 3.454, 11.82], [4.995, 1.237, 6.496], [9.597, 8.398, 8.319], [3.162, 4.442, 8.56], [3.12, 7.67, 7.033], [1.366, 6.71, 5.287], [5.445, 4.741, 12.51], [8.504, 5.074, 18.898], [2.64, 10.11, 23.75], [2.641, 6.612, 23.755], [4.077, 3.238, 15.788], [4.938, 4.845, 19.658], [2.638, 3.109, 23.751], [7.11, 8.327, 14.887], [0.781, 6.634, 20.075], [4.958, 1.456, 19.604], [6.356, 6.611, 15.612], [3.803, 3.138, 19.236], [6.069, 6.594, 20.005], [3.258, 5.64, 16.786], [5.045, 4.862, 21.741], [8.39, 10.464, 14.757], [10.294, 4.868, 21.74], [3.79, 8.36, 23.326], [6.134, 10.102, 20.102], [1.076, 10.09, 19.974], [10.298, 8.36, 21.742], [9.089, 10.272, 19.851], [3.787, 1.36, 23.324], [7.565, 1.362, 21.938], [2.085, 6.511, 18.211], [1.204, 10.11, 22.221], [6.455, 6.612, 22.226], [2.27, 10.253, 18.239], [4.718, 8.363, 19.54], [10.291, 1.366, 21.738], [2.32, 4.862, 21.936], [10.331, 10.114, 23.689], [10.329, 3.114, 23.691], [8.954, 2.923, 19.788], [10.332, 6.612, 23.697], [6.225, 1.547, 18.088], [8.465, 8.314, 16.495], [10.15, 8.467, 19.68], [10.253, 4.669, 19.689], [7.569, 4.863, 21.935], [1.056, 4.795, 18.177], [0.954, 3.038, 20.156], [5.816, 8.446, 17.967], [5.041, 1.361, 21.741], [7.892, 6.611, 23.754], [5.082, 10.113, 23.699], [6.456, 1.939, 14.731], [7.608, 3.162, 18.292], [9.036, 1.362, 23.323], [3.398, 0.903, 17.124], [5.082, 6.609, 23.694], [9.041, 8.361, 23.325], [2.324, 8.361, 21.935], [3.787, 4.859, 23.325], [7.888, 3.114, 23.752], [7.572, 8.36, 21.937], [6.451, 3.113, 22.225], [7.89, 10.11, 23.752], [10.203, 1.398, 19.583], [3.712, 10.324, 19.611], [6.452, 10.11, 22.226], [2.908, 8.386, 18.094], [8.827, 1.494, 17.688], [1.202, 3.112, 22.222], [10.718, 8.031, 15.089], [9.039, 4.862, 23.324], [2.316, 1.361, 21.934], [10.283, 1.155, 16.177], [1.204, 6.613, 22.225], [6.26, 3.198, 20.091], [4.887, 5.035, 15.864], [5.047, 8.367, 21.744], [5.078, 3.111, 23.693], [4.54, 0.995, 15.144], [0.77, 0.453, 14.679], [0.982, 1.43, 17.923], [2.447, 3.158, 17.371], [1.176, 8.706, 11.974], [3.574, 6.373, 19.56], [8.84, 5.779, 12.656], [8.274, 4.071, 16.547], [7.307, 6.589, 17.842], [1.549, 7.06, 9.911], [4.113, 8.751, 12.284], [5.86, 4.68, 17.79], [10.712, 7.403, 17.739], [10.231, 9.419, 13.491], [7.508, 10.043, 18.308], [10.563, 9.771, 17.183], [1.914, 3.811, 13.46], [5.595, 9.473, 14.627]]}, "notes_on_the_results": {"known_limit": "Where our DFT code holds a lanthanide's 4f shell in the core, it uses pslibrary's PAW files with an added f projector. That projector was set by agreement with VASP, so a repeat in VASP isn't wholly independent. "}, "run_times": ["melt and quench of 2 cells with the learned potential PET-MAD, 64 runs (162 atoms): 2,104 to 6,999 s each on 4 vCPUs (AMD EPYC, Intel Xeon).", "r²SCAN relaxation in our DFT code, 127 runs (162 atoms): 196 to 1,359 s each on 16 vCPUs (AMD EPYC, Intel Xeon).", "HSE06 single point in our DFT code, 4 runs (162 atoms): 490 to 1,117 s each on 16 vCPUs (AMD EPYC, Intel Xeon)."]}